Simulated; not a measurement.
{"formula": "BPO4", "space_group": "I-4", "property": "an insulator's gap by self-consistent GW, the same whatever the starting functional", "method": {"name": "QSGW, starting from the crystal as relaxed in r²SCAN", "program": "VASP 6.6.1; our DFT code", "as_run": ["QSGW, by VASP on top of our DFT code's G₀W₀, on the structure that r²SCAN relaxed in our DFT code, without spin–orbit coupling or phonons. Starting from HSE06, the levels and orbitals are iterated in both G and the screening."], "by_quantity": ["band gap, least direct gap: QSGW"], "in_general": "Quasiparticle self-consistent GW iterates the levels and orbitals until they reproduce themselves, so it doesn't depend on the starting functional. Its screening lacks the attraction between electrons and holes and is too weak, so its gaps were 0.55 eV wider than measured ones on average over 154 crystals (Großmann and colleagues, 2025). Spin–orbit coupling and phonons, which both narrow gaps, are left out. Our DFT code calculates the first step and VASP the further cycles. Our own scripts extrapolate the first step in plane waves and k-points, add the cycles' change, corrected for their coarse mesh, and interpolate onto denser bands."}, "notes": ["QSGW, by VASP on top of our DFT code's G₀W₀, on the structure that r²SCAN relaxed in our DFT code, without spin–orbit coupling or phonons. Starting from HSE06, the levels and orbitals are iterated in both G and the screening."], "values": {"band_gap_by_QSGW_in_eV": 12.78, "least_direct_gap_by_QSGW_in_eV": 13.03}, "structure": {"cell": {"a": 4.352, "c": 6.659}, "sites": [["B", "2a", 0, 0, 0], ["P", "2c", 0, 0.5, 0.25], ["O", "8g", 0.1387, 0.2414, 0.1231]], "relaxed_in": "r²SCAN", "starting_structure": "a measured one from the Crystallography Open Database"}, "notes_on_the_results": {"notes": ["Band gap by QSGW: 12.78 eV, indirect, from the zone-boundary point k = (0, 0, 1) to Γ. The least direct gap is 13.03 eV, at Γ. Here k is in the reciprocal axes of the conventional cell.", "Between the two edge states HSE06 gives a gap of 9.52 eV, one step of GW from it gives 11.68 and QSGW gives 12.78."], "on_the_method": {"caveats": ["The numerical error is about ±0.13 eV, its largest part from the cycles' basis."], "uncertainty_of_the_calculation": {"band gap": "0.13 eV"}}}, "run_times": {"this_calculation": ["Our DFT code, G₀W₀@HSE06 quasiparticle energies with their ground state, 2 runs (6 atoms, 159 bands, 100 eV screening cutoff): 80 s (4×4×4 k-mesh) and 3.1 min (128 k-points) on 4 vCPUs (AMD EPYC).", "Our DFT code, G₀W₀@r²SCAN quasiparticle energies with their ground state, 4 runs (6 atoms, 2×2×2 k-mesh): from 3 s (159 bands, 100 eV screening cutoff) to 2.2 min (1,161 bands, 400 eV screening cutoff) on 4 vCPUs (AMD EPYC), summing to 2.9 min.", "Our DFT code, r²SCAN single point with band energies (6 atoms, 144 k-points, bands at 22 k-points): 2 s on 4 vCPUs (AMD EPYC)."]}}